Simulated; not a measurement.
{"formula": "BaRh3BAs", "space_group": "Cmcm", "property": "optical response and colour of a metal", "method": {"name": "r²SCAN", "program": "dft", "known_error": "In our tests on 21 metals, its reflectance near 633 nm missed the measured one by 4 percentage points in the median, but by 19 to 28 in copper, TiN and AuAl₂, and in an earlier test by 38 in VN."}, "notes": ["The spectrum is that of independent particles, without local fields or spin–orbit coupling. The free electrons' damping isn't calculated, but taken as 0.1 eV. The transitions between bands are smeared by 0.1 eV, and their lifetimes, which would smooth peaks and dips, are left out.", "A reflectance is a flat surface's at normal incidence, and the colour is that of its mirror reflection in daylight. They and ε are means over polarisations. The film is free-standing and has that mean ε, and the sunlight is AM1.5G. The sphere is far smaller than the wavelength, and a value for a range is a mean over photon energy.", "The lowest plasmon is taken as the first energy at which ε₁ rises through zero with an ε₂ under 2, or under 5 if that zero is sharp. The strongest peak of energy loss can lie far higher. Over 8 eV ε₁ often grazes zero, so the plasmon can be many eV wide, and another zero could have counted. Its energy hasn't been tested against measurement."], "structure": {"cell": {"a": 5.848, "b": 12.547, "c": 5.83}, "sites": [["Ba", "4c", 0, 0.2491, 0.25], ["Rh", "4c", 0, 0.6995, 0.25], ["Rh", "8e", 0.2572, 0, 0], ["B", "4c", 0, 0.538, 0.25], ["As", "4c", 0, 0.8941, 0.25]], "relaxed_in": "r²SCAN", "starting_structure": "a calculated one from the Alexandria database"}, "values": {"unscreened_plasma_energy_of_free_electrons_eV": 2.13, "least_unscreened_plasma_energy_over_polarisations_eV": 1.46, "polarisation_of_plasmon_and_onset": "along c", "lowest_plasmon_eV": 12.55, "interband_onset_eV": null, "reflectance_percent": {"450 nm": 45, "550 nm": 51, "633 nm": 51, "650 nm": 51}, "permittivity_at_633_nm": {"ε1": 5.1, "ε2": 21}, "interband_ε2": {"0.5 eV": 15, "0.75 eV": 18, "1 eV": 23, "1.25 eV": 28, "1.5 eV": 25, "2 eV": 21, "3 eV": 13, "5 eV": 6.2}, "colour_CIELAB": {"L*": 76, "a*": 0, "b*": 5, "C*": 5}, "sunlight_absorbed_by_an_opaque_piece_percent": 49, "daylight_through_a_10_nm_film_percent": 25, "width_of_hyperbolic_range_eV": 0.0, "absorption_of_a_small_sphere_in_water_um2_per_um3": {"400 to 700 nm": 15, "700 to 1350 nm": 4.3}, "mean_interband_ε2_from_800_to_2500_nm": 23}, "ground_state": {"method": "r²SCAN", "program": "dft", "energy_above_hull_meV_per_atom": 82, "magnetic_order": "none"}, "notes_on_the_results": {"notes": ["The free electrons' plasma energy is 2.13 eV (1.9 along a, 1.5 along b and 2.8 along c). The plasmon is given for light polarised along c, where the crystal conducts best. That polarisation's ε₁ first rises through zero at 0.47 eV, but with an ε₂ of 22 that is too damped to count as a plasmon. The lowest zero that is sharp, or has little loss, is the plasmon at 12.55 eV.", "Up to 8 eV, the mean ε₂ of the transitions between bands has a local peak of 29 at 1.2 eV. For light polarised along c, the ε₂ of the transitions between bands is already over 1 at 0.3 eV, the lowest energy that is looked at, so no onset is given. A clear window, in which it stays under 1 just above the plasmon, is looked for only where the plasmon lies under 5 eV.", "At 633 nm, depending on the polarisation, it reflects 47% along a, 55% along b and 52% along c, a contrast of 8 points.", "The absorption of a small sphere of it in water has no strong, clear peak between 0.5 and 5 eV, but rises to 51 μm² per μm³ by 5 eV. The sphere's plasmon needs ε₁ near −3.5 and a small ε₂.", "From 2.05 eV to 4.02 eV, ε₁ is negative for one polarisation and positive for another, and that is the widest of several such stretches. But to count as hyperbolic it has to be larger in size than ε₂ in both, and no such range is 0.05 eV wide. Within that stretch it comes nearest at 2.90 eV, where ε is 3.1 + 14i along a, −4.2 + 14i along b and 3.9 + 14i along c."]}, "run_times": {"this_property": ["r²SCAN single point with independent-particle optics (12 atoms, 288 k-points, 144-point k-mesh for the optics, 184 bands, k·p interpolation between the k-points): 4.8 min on 4 vCPUs (Intel Xeon)."]}}